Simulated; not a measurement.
{"material": "amorphous SiO₂/largely crystalline HfO₂ with an oxide layer of 50% In and 50% Nd", "family": "dipole layers between amorphous silica and largely crystalline hafnia", "design": {"dopant": "Nd", "codopant": "In", "share": 50}, "added_cations_1e14_per_cm2": {"In": 3.63, "Nd": 3.63}, "method": "Learned potentials made this structure. NEP89 quenched the two films, and PET-MAD relaxed them, and then, with every mass set to 25 u, melted the middle of the stack at 5000 K, held it at 3200 K for 4.5 ps, cooled it to 1400 K in 9 ps and then to 100 K, and relaxed it. r²SCAN in our DFT code at 500 eV (PAW, Γ point, dipole correction) then relaxed it for up to 12 steps, towards 0.12 eV/Å. Atoms tagged 0 stayed where the potentials put them, and those tagged 2 moved as one body. The undoped stacks' and crystalline oxides' values were calculated beforehand in our DFT code, with the same PAW files. A threshold shift is the vacuum step of a blank, which is the same stack with a layer of HfO₂, less this stack's. The learned potential is poor for open 4f shells, so it melted La in place of Nd, and only the DFT relaxation tells the two apart. There Nd is trivalent, with its 4f electrons held in the core, so their levels are left out of the gap.", "check_against_measurements": "This method missed its check: for six elements, differences between mean shifts were 0.32 V off, where 0.25 was allowed and predicting no change gives 0.44. That supports a large change's direction, and not its size. The other quantities are unchecked. No measured shift was compared for In. No measured shift was compared for Nd.", "limits": "There is no silicon channel, gate metal or fixed charge, and the layer was put at the interface by hand. The potentials have no explicit long-range electrostatics. PET-MAD's energies favour large dipoles more than r²SCAN's do, so it probably exaggerates differences between layers. The slab's free faces can set its gap. The melt's height is fixed by an assumed volume for each oxide, which the added thickness mostly repeats.", "note": "This is one small glass. Its step scatters from glass to glass by 0.6 to 1.2 V, depending on the layer, so only the mean of many is a prediction. A state's shares are as our DFT code divides it among the atoms, and another division would give other shares.", "caution": "Some of these results are doubtful; see the notes after them.", "zero_of_the_shifts": "The blank only adds HfO₂ to HfO₂, which should shift nothing, yet its vacuum step lies 0.26 ± 0.05 V from that of the stack with no layer, for an unknown cause. So the zero of these shifts is unsure by about that much, and those from the blank were mostly more negative than the measured ones.", "threshold_shift_of_all_cells_V": {"mean": -0.443, "standard_error": 0.072, "cells": 127, "mean_from_the_stack_with_no_layer": -0.181}, "r2SCAN": {"vacuum_step_hafnia_less_silica_eV": -0.221, "slab_gap_eV": 2.351, "highest_filled_state_shares": {"O": 0.95, "Si": 0.0, "Hf": 0.05, "In": 0.0, "Nd": 0.0}, "lowest_empty_state_shares": {"O": 0.53, "Si": 0.06, "Hf": 0.02, "In": 0.37, "Nd": 0.02}, "threshold_shift_V": -1.241, "largest_force_left_eV_per_angstrom": 1.009, "dopants": {"In": {"effective_coordination_number": 4.44, "oxygen_bond_angstrom": 2.11, "share_of_its_oxygens_on_Si": 0.35, "share_of_its_oxygens_on_Hf": 0.65}, "Nd": {"effective_coordination_number": 4.96, "oxygen_bond_angstrom": 2.363, "share_of_its_oxygens_on_Si": 0.32, "share_of_its_oxygens_on_Hf": 0.74}}, "Si_O_Si_bridges": 43, "oxygens_on_one_Si": 10, "O_O_bonds": 0}, "structure_from_the_learned_potentials": {"cell_angstrom": [10.5, 10.5, 29.0], "elements": "O Si O O O O O O O O O O O Si Si Si O O Si Si O O O O Si Si O Si Si O Si O Si O O O O Si O Si Si O O O Si O O O O O Si O O O O O O O Si O Si O Si O O Si Si Si Si O O O Hf O O Hf Hf O O O O O O O O O O O O Hf O O O Hf O Hf O O O O O O Hf O Hf O O Hf Hf Hf O O Hf O O O Hf Hf O O O O Hf O Hf Hf O Hf O Hf O Hf O O Hf Hf O O O Hf O O O Hf In O O O O O O Nd O Nd O In In O O O Nd O Nd In", "tags": "01100111000100001100110111110001100100111000001010010110000111100011001111121122222111212221111211212221112211212222112211212122112221122211121211111111111111111111", "positions_angstrom": [[9.02, 7.674, 5.994], [8.691, 9.099, 12.021], [3.591, 7.075, 10.464], [6.569, 7.898, 8.604], [5.704, 0.952, 7.646], [7.064, 6.662, 12.511], [8.859, 2.762, 15.495], [2.595, 1.903, 9.431], [7.184, 9.766, 6.057], [5.627, 4.313, 5.428], [6.888, 3.154, 7.313], [1.235, 3.392, 11.27], [9.786, 10.264, 5.954], [10.114, 6.482, 6.332], [3.222, 9.884, 6.275], [6.782, 3.162, 5.685], [1.28, 8.001, 12.463], [1.171, 6.263, 10.563], [4.653, 4.762, 6.694], [9.652, 3.538, 5.969], [5.793, 5.996, 10.346], [2.856, 4.609, 9.542], [3.261, 10.345, 7.827], [5.815, 2.722, 9.683], [7.414, 7.419, 13.92], [5.962, 5.656, 11.901], [1.86, 9.98, 10.136], [10.244, 4.039, 11.527], [9.175, 4.836, 8.591], [6.327, 1.685, 5.194], [5.993, 0.391, 6.122], [6.639, 10.107, 9.925], [2.516, 6.211, 9.653], [0.166, 2.249, 5.828], [3.303, 5.57, 6.27], [10.314, 5.476, 12.459], [5.41, 5.811, 7.66], [2.508, 6.942, 6.687], [6.518, 8.54, 14.576], [5.456, 2.859, 11.231], [7.633, 8.948, 9.262], [2.224, 7.022, 8.279], [3.272, 8.268, 6.194], [9.987, 6.098, 7.925], [8.67, 9.215, 6.485], [1.891, 0.118, 5.653], [8.514, 8.431, 10.56], [4.352, 3.371, 7.531], [6.002, 1.468, 11.914], [10.084, 5.055, 5.522], [0.534, 0.724, 6.357], [9.65, 4.334, 10.057], [1.067, 7.062, 5.975], [10.041, 0.441, 14.924], [6.285, 4.04, 11.961], [8.748, 9.251, 8.107], [8.274, 3.358, 5.113], [9.363, 3.619, 7.552], [5.638, 2.512, 8.119], [4.6, 9.827, 11.872], [6.036, 10.369, 11.421], [8.881, 8.08, 13.348], [1.158, 6.392, 12.179], [4.597, 10.316, 5.554], [0.81, 0.624, 7.986], [6.348, 6.304, 8.86], [2.578, 3.217, 10.371], [3.598, 5.449, 13.953], [2.168, 0.381, 8.876], [7.698, 5.417, 8.855], [7.274, 9.871, 12.372], [3.85, 3.01, 11.433], [2.342, 7.032, 19.826], [3.733, 3.918, 14.534], [2.363, 8.202, 18.126], [2.11, 0.726, 23.454], [1.472, 9.981, 19.158], [7.579, 0.271, 17.11], [3.859, 7.125, 23.886], [3.859, 9.932, 23.827], [7.358, 9.934, 23.834], [7.36, 1.876, 23.885], [3.859, 4.683, 23.832], [7.654, 3.482, 20.149], [6.332, 4.28, 17.072], [7.344, 0.746, 19.964], [9.099, 4.73, 21.878], [5.216, 7.414, 17.291], [9.108, 7.451, 22.07], [9.108, 0.729, 23.457], [5.608, 9.978, 21.873], [1.245, 5.437, 19.289], [4.247, 9.818, 15.847], [5.514, 7.645, 19.425], [9.052, 2.28, 17.915], [2.109, 5.977, 23.459], [6.208, 1.73, 15.19], [0.206, 3.121, 20.237], [9.098, 9.978, 21.872], [7.696, 6.255, 15.001], [7.357, 4.685, 23.84], [5.608, 4.729, 21.877], [5.61, 0.728, 23.458], [5.755, 9.579, 18.668], [5.305, 4.24, 19.001], [3.83, 8.462, 20.296], [3.859, 1.873, 23.884], [0.36, 3.314, 22.359], [8.982, 1.905, 19.877], [2.058, 3.61, 19.411], [2.107, 4.725, 21.876], [7.354, 8.276, 20.242], [3.861, 8.563, 22.356], [2.11, 2.199, 22.067], [5.609, 7.45, 22.073], [2.106, 9.974, 21.871], [3.238, 8.104, 16.288], [7.1, 6.201, 17.021], [0.357, 9.933, 23.824], [0.36, 7.125, 23.884], [9.882, 0.074, 19.364], [4.144, 6.026, 19.593], [0.36, 8.562, 22.354], [0.977, 0.019, 17.338], [7.359, 3.319, 22.361], [8.034, 9.654, 18.917], [7.361, 7.127, 23.887], [3.86, 3.314, 22.358], [5.689, 2.242, 18.378], [2.475, 3.86, 16.228], [0.361, 1.874, 23.883], [9.108, 5.979, 23.462], [5.612, 2.201, 22.072], [1.246, 2.956, 17.689], [7.161, 2.308, 16.931], [5.61, 5.978, 23.462], [9.109, 2.202, 22.07], [0.358, 4.683, 23.83], [2.98, 0.717, 19.43], [0.163, 1.551, 16.549], [3.914, 3.278, 20.249], [2.109, 7.448, 22.069], [0.718, 8.305, 20.177], [7.359, 8.568, 22.358], [2.941, 8.773, 11.26], [2.258, 5.607, 13.039], [8.911, 5.446, 17.314], [9.377, 3.151, 12.531], [7.81, 8.096, 17.536], [1.137, 5.108, 15.729], [6.697, 5.894, 19.075], [8.352, 1.452, 13.665], [1.763, 8.6, 15.164], [4.116, 1.288, 14.619], [1.978, 2.03, 15.444], [0.335, 9.293, 13.995], [5.076, 0.748, 19.784], [3.545, 4.156, 17.88], [9.837, 10.174, 12.297], [4.729, 5.867, 12.885], [9.136, 5.431, 19.607], [3.629, 6.416, 15.236], [9.625, 4.852, 14.992], [6.204, 9.313, 16.507]]}, "structure_after_r2SCAN": {"cell_angstrom": [10.5, 10.5, 29.0], "elements": "O Si O O O O O O O O O O O Si Si Si O O Si Si O O O O Si Si O Si Si O Si O Si O O O O Si O Si Si O O O Si O O O O O Si O O O O O O O Si O Si O Si O O Si Si Si Si O O O Hf O O Hf Hf O O O O O O O O O O O O Hf O O O Hf O Hf O O O O O O Hf O Hf O O Hf Hf Hf O O Hf O O O Hf Hf O O O O Hf O Hf Hf O Hf O Hf O Hf O O Hf Hf O O O Hf O O O Hf In O O O O O O Nd O Nd O In In O O O Nd O Nd In", "tags": "01100111000100001100110111110001100100111000001010010110000111100011001111121122222111212221111211212221112211212222112211212122112221122211121211111111111111111111", "positions_angstrom": [[9.02, 7.674, 5.994], [8.817, 9.05, 11.983], [3.557, 7.128, 10.485], [6.569, 7.898, 8.604], [5.704, 0.952, 7.646], [7.229, 6.546, 12.321], [8.915, 2.558, 15.324], [2.591, 1.921, 9.367], [7.184, 9.766, 6.057], [5.627, 4.313, 5.428], [6.888, 3.154, 7.313], [1.243, 3.335, 11.219], [9.786, 10.264, 5.954], [10.114, 6.482, 6.332], [3.222, 9.884, 6.275], [6.782, 3.162, 5.685], [1.28, 7.908, 12.478], [1.13, 6.262, 10.504], [4.653, 4.762, 6.694], [9.652, 3.538, 5.969], [5.724, 5.961, 10.295], [2.873, 4.634, 9.552], [3.261, 10.345, 7.827], [5.831, 2.696, 9.675], [7.577, 7.253, 13.75], [6.006, 5.632, 11.838], [1.971, 9.99, 10.173], [10.26, 3.976, 11.489], [9.175, 4.836, 8.591], [6.327, 1.685, 5.194], [5.993, 0.391, 6.122], [6.654, 10.085, 9.924], [2.516, 6.237, 9.662], [0.166, 2.249, 5.828], [3.303, 5.57, 6.27], [10.365, 5.386, 12.443], [5.41, 5.811, 7.66], [2.508, 6.942, 6.687], [6.502, 8.254, 14.376], [5.471, 2.828, 11.228], [7.65, 8.929, 9.265], [2.224, 7.022, 8.279], [3.272, 8.268, 6.194], [9.987, 6.098, 7.925], [8.67, 9.215, 6.485], [1.891, 0.118, 5.653], [8.552, 8.4, 10.523], [4.352, 3.371, 7.531], [6.084, 1.456, 11.89], [10.084, 5.055, 5.522], [0.534, 0.724, 6.357], [9.642, 4.303, 10.04], [1.067, 7.062, 5.975], [10.23, 0.341, 14.751], [6.287, 4.021, 11.928], [8.748, 9.251, 8.107], [8.274, 3.358, 5.113], [9.363, 3.619, 7.552], [5.638, 2.512, 8.119], [4.705, 9.842, 11.982], [6.131, 10.363, 11.44], [8.977, 8.034, 13.264], [1.172, 6.325, 12.114], [4.597, 10.316, 5.554], [0.81, 0.624, 7.986], [6.348, 6.304, 8.86], [2.601, 3.213, 10.336], [3.649, 5.432, 13.804], [2.168, 0.381, 8.876], [7.698, 5.417, 8.855], [7.397, 9.86, 12.339], [3.866, 2.959, 11.379], [2.584, 6.725, 19.583], [3.922, 3.948, 14.357], [2.582, 7.906, 17.846], [2.397, 0.412, 23.196], [1.772, 9.688, 18.905], [7.974, 0.011, 16.97], [4.146, 6.811, 23.628], [4.146, 9.618, 23.569], [7.645, 9.62, 23.576], [7.648, 1.561, 23.627], [4.147, 4.368, 23.574], [7.948, 3.19, 19.9], [6.55, 3.997, 16.829], [7.667, 0.422, 19.789], [9.387, 4.415, 21.62], [5.393, 7.193, 17.034], [9.396, 7.136, 21.813], [9.396, 0.414, 23.199], [5.895, 9.663, 21.615], [1.44, 5.166, 19.044], [4.644, 9.721, 16.073], [5.792, 7.357, 19.231], [9.328, 2.091, 17.709], [2.397, 5.663, 23.201], [6.442, 1.307, 14.994], [0.48, 2.843, 19.983], [9.386, 9.664, 21.615], [7.904, 6.061, 14.781], [7.645, 4.371, 23.582], [5.896, 4.415, 21.62], [5.898, 0.413, 23.2], [6.123, 9.269, 18.505], [5.521, 3.953, 18.731], [4.081, 8.166, 20.024], [4.147, 1.559, 23.626], [0.648, 2.999, 22.101], [9.264, 1.623, 19.648], [2.333, 3.351, 19.164], [2.394, 4.41, 21.618], [7.672, 7.92, 20.013], [4.149, 8.249, 22.098], [2.398, 1.884, 21.809], [5.897, 7.136, 21.815], [2.394, 9.659, 21.613], [3.588, 8.046, 16.116], [7.32, 5.918, 16.794], [0.645, 9.618, 23.566], [0.648, 6.811, 23.626], [10.231, -0.143, 19.056], [4.371, 5.735, 19.341], [0.647, 8.248, 22.097], [1.31, -0.388, 16.994], [7.647, 3.004, 22.104], [8.356, 9.343, 18.755], [7.648, 6.812, 23.629], [4.148, 3.0, 22.1], [5.961, 1.953, 18.198], [2.711, 3.484, 15.931], [0.649, 1.56, 23.626], [9.396, 5.665, 23.204], [5.899, 1.886, 21.815], [1.544, 2.561, 17.496], [7.362, 2.01, 16.678], [5.898, 5.664, 23.204], [9.397, 1.888, 21.812], [0.646, 4.369, 23.572], [3.29, 0.382, 19.155], [0.379, 1.227, 16.498], [4.166, 2.982, 19.995], [2.397, 7.133, 21.811], [0.995, 8.038, 19.923], [7.646, 8.253, 22.101], [3.007, 8.796, 11.406], [2.367, 5.526, 12.809], [9.116, 5.17, 17.035], [9.399, 3.098, 12.504], [8.065, 7.799, 17.327], [1.283, 4.631, 15.459], [6.929, 5.604, 18.827], [8.452, 1.307, 13.535], [2.731, 9.199, 14.396], [4.204, 0.588, 14.418], [2.284, 1.668, 15.184], [0.783, 9.476, 13.811], [5.377, 0.442, 19.562], [3.762, 3.876, 17.619], [9.958, 10.147, 12.177], [4.836, 5.979, 12.855], [9.39, 4.999, 19.327], [3.468, 6.472, 15.022], [9.73, 4.559, 14.788], [6.606, 9.088, 16.324]]}, "notes_on_the_results": {"known_limit": "Where our DFT code holds a lanthanide's 4f shell in the core, it uses pslibrary's PAW files with an added f projector. That projector was set by agreement with VASP, so a repeat in VASP isn't wholly independent. "}, "run_times": ["melt and quench of 2 cells with the learned potential PET-MAD, 64 runs (164 atoms): 2,757 to 4,960 s each on 4 vCPUs (AMD EPYC, Intel Xeon).", "r²SCAN relaxation in our DFT code, 127 runs (164 atoms): 118 to 1,465 s each on 16 vCPUs (AMD EPYC, Intel Xeon).", "HSE06 single point in our DFT code, 4 runs (164 atoms): 840 to 1,235 s each on 16 vCPUs (Intel Xeon)."]}